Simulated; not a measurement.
{"formula": "LuBiO3", "space_group": "Pnma", "property": "orbital make-up of the electronic states", "method": {"name": "r²SCAN, with Löwdin's projections of the states", "program": "our DFT code", "known_error": "In our tests on 61 crystals, our DFT code and VASP agreed within 0.05 eV on a centre and 1 point on a share nine times in ten, but another choice of orbitals often changes a share by 10 to 60% of itself, and typically moves a centre by 0.1 eV, or by 0.3 for an early metal's d and 0.7 for a metal's p."}, "notes": ["Our DFT code projects the states on free atoms' orbitals, made orthogonal by Löwdin's method, and our own script averages over energy, so counts and shares are approximate.", "A shell's centre is the mean energy of the middle 80% of its filled states, over all its element's atoms, and its marks are the means around their 10% and 90% points. Its count includes its share of the bonds, so a formally empty shell has one too.", "What a shell has below the lowest energy that is counted, as in the 2s bands of N, O and F, is left out, so its count can be short.", "Energies are from the valence-band top, and states are counted down to −12 eV, or −17 for Bi 6s. A shell may have gaps between its marks, so its centre is a mean and needn't be a level. Weight in a distant band can pull a mark far out, and the centre too.", "The shares of the highest filled and the lowest empty state are means over any states that are degenerate with them. Those within 0.3 eV can differ, since a flatter band nearby can outweigh that state.", "The rest of the states lies in shells that aren't named, such as most elements' outer s, or in no orbital, as between the atoms. Most metals' empty p shells aren't projected on, so their neighbours' counts and shares take in part of that weight.", "The d shell of Lu is wide enough to take in part of the neighbours' states, so its weight in the filled states can be too high.", "r²SCAN puts Lu's filled 4f levels too high, so their centre is too shallow.", "These states are calculated without spin–orbit coupling, which would split Bi 6p and Lu 4f.", "The remaining notes are on the crystal's structure and ground state.", "With spin–orbit coupling a gap in r²SCAN is usually too narrow, so it needn't be nearer the real one than the gap without."], "values": {"filled_shells": {"Lu 5d": {"electrons_per_atom": 1.2, "centre_eV": -3.36, "lower_mark_eV": -6.9, "upper_mark_eV": -1.4}, "Lu 4f": {"electrons_per_atom": 14.0, "centre_eV": -2.28, "lower_mark_eV": -2.8, "upper_mark_eV": -1.7}, "Bi 6s": {"electrons_per_atom": 1.7, "centre_eV": -8.13, "lower_mark_eV": -9.8, "upper_mark_eV": -0.6}, "Bi 6p": {"electrons_per_atom": 1.3, "centre_eV": -3.75, "lower_mark_eV": -4.7, "upper_mark_eV": -1.7}, "O 2p": {"electrons_per_atom": 5.0, "centre_eV": -2.56, "lower_mark_eV": -4.4, "upper_mark_eV": -0.9}}, "shares_within_0.3_eV_of_the_valence_band_top_percent": {"O 2p": 71, "Bi 6s": 18, "Bi 6p": 3, "Lu 4f": 2, "Lu 5d": 2, "the rest": 2}, "shares_within_0.3_eV_of_the_conduction_band_bottom_percent": {"Bi 6p": 57, "O 2p": 15, "Lu 5d": 10, "Bi 6s": 1, "the rest": 16}, "shares_of_the_highest_filled_state_percent": {"O 2p": 76, "Bi 6s": 18, "Bi 6p": 2, "Lu 4f": 2, "the rest": 3}, "shares_of_the_lowest_empty_state_percent": {"Bi 6p": 52, "O 2p": 14, "Lu 5d": 13, "the rest": 21}}, "structure": {"cell": {"a": 6.122, "b": 8.282, "c": 5.683}, "sites": [["Lu", "4a", 0, 0, 0], ["Bi", "4c", 0.0333, 0.25, 0.4878], ["O", "4c", 0.4538, 0.25, 0.639], ["O", "8d", 0.1828, 0.5635, 0.669]], "relaxed_in": "r²SCAN", "starting_structure": "a calculated one from the Open Quantum Materials Database"}, "ground_state": {"method": "r²SCAN", "program": "our DFT code", "energy_above_hull_meV_per_atom": 36, "magnetic_order": "none"}, "notes_on_the_results": {"notes": ["The remaining notes are on the crystal's structure and ground state.", "Without spin–orbit coupling, a wide gap in r²SCAN of an oxide of Bi is typically within about 10% of the measured edge of absorption."]}, "run_times": {"this_property": ["Our DFT code, r²SCAN single point with density of states (20 atoms, 60 k-points, 630-point k-mesh for the density of states): 32 s on 16 vCPUs (AMD EPYC)."]}}